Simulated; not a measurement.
{"formula": "In3PO4", "space_group": "P6_3", "property": "spontaneous polarisation and its reversal", "method": {"name": "r²SCAN, by the Berry phase along a path from a relaxed non-polar structure, at 0 K", "program": "The DFT code, with our own scripts for that structure, the path, the branch and the barrier", "known_error": "No measurement tests this route's polarisation, but those of 22 ferroelectric phases were typically 28% from the measured ones in our tests."}, "notes": ["The polarisation by this route is the change from the reference, a non-polar structure halfway to the reversed crystal, on the one branch that the Berry phase follows over 10 points of a path from there to the crystal, which are interpolated and not relaxed. It is the charge that this route carries, and one that moves other atoms, or turns whole molecules, can give another size or the opposite sign.", "The reference was relaxed with its symmetry held, and is given with its own axes, origin and order of sites.", "References were sought only in the crystal's primitive cell. An antipolar order that needs a larger cell wasn't tried, and could lie far lower, even below the crystal.", "The remaining notes are on the crystal's structure and ground state.", "The gap of an oxide of Zn, Cd, In or tetravalent Sn in r²SCAN is often half the real one."], "caution": "Some of these results are doubtful; see the notes after them.", "structure": {"cell": {"a": 8.324, "c": 4.835}, "sites": [["In", "6c", 0.0871, 0.351, 0], ["P", "2b", "1/3", "2/3", 0.5107], ["O", "2b", "1/3", "2/3", 0.1896], ["O", "6c", 0.1319, 0.5513, 0.6177]], "relaxed_in": "r²SCAN", "starting_structure": "a calculated one, made by putting other elements into a structure from the Materials Project or the Crystallography Open Database and relaxing it with the learned potential PET-OMat"}, "values": {"spontaneous_polarisation_μC_per_cm2": null, "switching_barrier_upper_bound_meV_per_atom": 61.4, "polar_well_depth_upper_bound_meV_per_atom": 48.6, "ideal_switching_field_upper_bound_MV_per_cm": null, "polarisation_by_this_route_μC_per_cm2": 9.9, "its_components_along_the_axes_μC_per_cm2": {"c": -9.9}, "quanta_between_branches_μC_per_cm2": {"c": 26.7}, "shifts_along_the_polarisation_Å": {"In": 0.05, "P": 0.0, "O1": 0.43, "O2": -0.14}, "reference_band_gap_eV": 0.97, "reference_energy_above_the_crystal_meV_per_atom": 48.6, "reference_structure": {"space_group": "P2_1/m", "cell": {"a": 7.741, "b": 5.356, "c": 8.022, "beta": 117.61}, "sites": [["In", "2e", 0.1328, 0.25, 0.2188], ["In", "2e", 0.1933, 0.25, 0.784], ["In", "2e", 0.7208, 0.25, 0.4615], ["P", "2e", 0.6719, 0.25, 0.888], ["O", "2e", 0.5037, 0.25, 0.9343], ["O", "2e", 0.6075, 0.25, 0.6767], ["O", "4f", 0.1939, 0.5176, 0.019]]}}, "ground_state": {"method": "r²SCAN", "program": "dft", "energy_above_hull_meV_per_atom": 51, "magnetic_order": "none"}, "notes_on_the_results": {"notes": ["The polarisation is given as this route's and not as the crystal's, since another route gives a much larger one, and a strong field might favour that. On this route the covalently bonded groups keep their own atoms, while on that one they exchange atoms.", "The shifts of the crystal's sites run from the reference to the crystal, and are measured from the mean of the O atoms. The largest shift in any direction is 1.27 Å, of O.", "The path has a hump, 52% of the way from the crystal to the reference. It may be far smaller or absent on a better path, and another route could be easier. Without the hump, the barrier would be the reference's own height.", "No switching field is given, since the polarisation, as interpolated over 8 even steps, grows only slowly along part of the path, or falls there.", "The path has a gap at every point that was calculated.", "Another reference, in space group P6_3/m, lies 254 meV per atom above the crystal. Its unrelaxed path's barrier is 254 meV per atom. By that route the polarisation would be 63.3 μC/cm² along −c, since other atoms end in other places, and so more or less charge is carried across the crystal.", "Another reference, in space group P-1, lies 122 meV per atom above the crystal. Its unrelaxed path's barrier is 877 meV per atom. By that route the polarisation would be 16.8 μC/cm² along +c, since other atoms end in other places, and so more or less charge is carried across the crystal.", "Another reference, in space group P6_322, lies 322 meV per atom above the crystal. It gives no polarisation, since it has no gap, or one under 0.15 eV, in r²SCAN (whose gaps are usually too narrow).", "The search went on to far references, which take a large shear, or a shift of over 1.2 Å for some atom or 0.56 Å as a root mean square. Their paths' values are printed only for comparison, since a real crystal may well not switch by so long a route.", "A far one, in space group P6_3/mmc, lies 315 meV per atom above the crystal. Its unrelaxed path's barrier is 315 meV per atom, and it carries 63.3 μC/cm².", "References in which each separate covalent group keeps its own atoms were tried too."]}, "run_times": {"this_property": ["r²SCAN relaxation, 9 runs (16 atoms): from 9 s (72 k-points, 6 steps) to 57 s (72 k-points, 24 steps) on 16 vCPUs (AMD EPYC), summing to 3.4 min.", "r²SCAN relaxation, 3 runs (16 atoms): from 48 s (72 k-points, 6 steps) to 1.7 min (60 k-points, 15 steps) on 4 vCPUs (Intel Xeon), summing to 3.9 min.", "r²SCAN single point, 2 runs (16 atoms): 17 s (160 k-points) and 36 s (375 k-points) on 4 vCPUs (AMD EPYC).", "r²SCAN single point (16 atoms, 140 k-points): 15 s on 16 vCPUs (AMD EPYC).", "r²SCAN single point with band energies, 7 runs (16 atoms): from 14 s (96 k-points, bands at 11 k-points) to 1.9 min (100 k-points, bands at 45 k-points) on 4 vCPUs, summing to 7.1 min.", "r²SCAN single point with band energies, 3 runs (16 atoms): from 10 s (144 k-points, bands at 62 k-points) to 12 s (96 k-points, bands at 73 k-points) on 16 vCPUs (AMD EPYC), summing to 33 s.", "r²SCAN single point with Berry-phase polarisation, 39 runs (16 atoms): from 41 s (144 k-points) to 7.8 min (200 k-points) on 4 vCPUs, summing to 88 min.", "Together these used 7.8 vCPU-hours."]}}